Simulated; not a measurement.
{"series": "Guests making the same hops into vacancies of amorphous Ir₄₅Ta₅₅, in which only the guest changes", "guest": "La", "host": "amorphous Ir₄₅Ta₅₅", "what": "One La atom on a site of Ir or Ta, hopping into a vacancy of that site's element beside it. A real glass needn't diffuse by vacancies, which can close up, above all when it's warm.", "method": "Plane-wave PAW DFT in our DFT code, in neutral cells at the host's own lattice, with a Gaussian smearing of 0.1 eV and no vibrational terms. r²SCAN relaxed the atoms to about 0.025 eV/Å, and ran climbing-image elastic bands to 0.06, at the one k-point (¼, ¼, ¼) and without the program's default test that a top has only one unstable direction. Its energies are single points with a search for lower electronic states, on a shifted 2×2×2 mesh, with a smooth cutoff centred on 570 eV, and are extrapolated to no smearing. PBEsol and RPBE have the same structures, scaled to the host's volume in that functional, with no relaxation or search of their own, so a very low barrier can come out negative. They start from r²SCAN's state, or for a foreign guest from V to Ni afresh, with a moment on it.", "search": "The learned potential PET-MAD-S 1.6 tried 24 random vacancies, each with up to three of its nearest like atoms. 20 stayed open at both ends of a hop with a barrier, and each took its easiest such hop. r²SCAN ran 12 of them for the host's own atom, and these are among those that it confirmed. So they aren't a fair sample of all its sites, and probably favour that atom over a guest. A guest starts from that atom's band. The potential also relaxed three bowed paths for it, and r²SCAN ran the lowest that went another way, if that was about as low. Other neighbours' hops, and the vacancy's way back round the guest, weren't tried.", "definitions": "The substitution energy is that of exchanging a host atom for the guest, with both elements as reservoirs. It and the binding count from any lower state to which the host relaxed once its atom was put back (host_settled_by_eV). A vacancy's formation energy is against its own element too. The binding is positive where the guest makes the vacancy cheaper to form. The barrier is the path's top over its start. The activation over the host's own atom is the guest's barrier, less that atom's on the same hop and less the binding. An element's reference is its crystal, relaxed in each functional: double hexagonal close-packed La; face-centred cubic Ir; body-centred cubic Ta. A rate is (kT/h) exp(−barrier/kT), with that prefactor assumed, for a guest that is already at the start. It ignores the hop back, and so is no rate of diffusion. Neighbours lie within 0.45 Å of the sum of the two covalent radii. Charges and volumes are Bader's, and are null where the program warned of unstable basins at or beside the guest, and for Be, whose charges proved erratic. Moments are Hirshfeld's, and in a host that is otherwise no magnet a small one on the cell alone may be an artefact. atoms_near lists those within 3.6 Å of the guest, by their x, y and z from it in Å. band is at the one k-point, and gives each image's distance of the guest from its start in Å, and its energy in eV. Of the other bands, an unfinished one was usually stopped as too high, so its top is no saddle, and one to no well ends under 0.05 eV below its top. band's_warnings are the program's own codes. estimated_change_at_a_relaxed_volume_eV comes from the pressures and the bulk modulus, and isn't included in any value.", "lab_check": "This missed its check. In 14 cases in glasses of metals alone, changes between guests in the main method's mean activation over the host's own atom were set against those in measured activation energies of diffusion (Hahn et al., 1987; Dörner and Mehrer, 1991; Sharma et al., 1994; Faupel et al., 2003). They were off by a mean of 0.28 eV, or 99% of their measured size, and 3 of the 6 over 0.3 eV had the right sign. No barrier, binding, substitution energy or vacancy's energy was checked by itself.", "known_errors": "Sites differ, and one guest's barriers in one host scatter by a median 60% of their mean. A missed path leaves a barrier too high. Twice as many bowed paths from another seed moved 48 barriers by a mean of 0.000 eV (0.0% of their mean size). Going from the one k-point to the mesh moved 1309 barriers of voids and vacancies by a mean of 0.05 eV (5% of their mean size), and a 3×3×3 mesh then moved 16 voids' barriers by a mean of 0.02 eV (1% of their mean size). VASP's r²SCAN, on the same structures, differed from 23 barriers by a mean of 0.005 eV (0.5% of their mean size). The test of a top's order left 13 voids' barriers unchanged, 12 of them in metallic glasses. Three more, in trial cells of nitrides, gave no comparison, as the repeat found a lower start. No larger cell was tried.", "the_host": {"cells": "3 periodic cells with no surface, chosen from four or five for a low energy and no strong Bragg peak, though so small a cell can be partly ordered or demixed. Learned potentials quenched them from the melt (NEP89, under 1 GPa, at about 40 and 100 K/ps; PET-MAD-S 1.6 at about 70 K/ps). The learned PET-MAD-S 1.6 annealed each briefly and kept whichever of 630 or more local disturbances, swaps of unlike atoms among them, lowered it, and r²SCAN relaxed it to about zero stress. Such a glass can still settle further, and a deposited film can be more porous, less pure or crystalline.", "atoms_in_a_cell": {"Ir": 45, "Ta": 55}, "in_r²SCAN_without_spin": {"density_g_cm3": 18.39, "one_cell's_rough_bulk_modulus_GPa": 260, "states_at_the_Fermi_level_per_eV_and_atom": 0.63, "mean_Bader_charges_e": {"Ir": -1.43, "Ta": 1.17}}}, "over_the_hops": {"on_Ir_sites": {"substitution_energy_eV": {"count": 2, "mean": {"r²SCAN": 3.99, "PBEsol": 3.58, "RPBE": 3.72}, "r²SCAN's_range": [3.2, 4.78], "r²SCAN's_standard_error": 0.79, "methods'_agreement_beyond_0.05_eV": {"on_each_member's_sign": {"agree": 2, "disagree": 0}, "on_each_pair's_order": {"agree": 1, "disagree": 0}}}, "binding_to_the_vacancy_eV": null, "barrier_eV": null, "activation_over_the_host's_own_atom_eV": null}, "on_Ta_sites": {"substitution_energy_eV": {"count": 2, "mean": {"r²SCAN": 3.09, "PBEsol": 2.83, "RPBE": 2.92}, "r²SCAN's_range": [2.7, 3.48], "r²SCAN's_standard_error": 0.39, "methods'_agreement_beyond_0.05_eV": {"on_each_member's_sign": {"agree": 2, "disagree": 0}, "on_each_pair's_order": {"agree": 1, "disagree": 0}}}, "binding_to_the_vacancy_eV": null, "barrier_eV": null, "activation_over_the_host's_own_atom_eV": null}}, "hops": [{"hop": 1, "cell": 1, "between_sites_of": "Ta", "no_barrier": "From both sites the guest relaxed to within 1 Å of one place, so it makes no hop between them.", "no_binding": "The guest's places with and without the vacancy are 1.2 Å apart, so the difference between two sites might count as binding.", "doubts": ["At the start, the guest lies over 1 Å from its place in the hop of the host's own atom."], "substitution_energy_eV": {"r²SCAN": 2.7, "PBEsol": 2.53, "RPBE": 2.58}, "barrier_of_the_host's_own_atom_eV": {"r²SCAN": 0.3, "PBEsol": 0.21, "RPBE": 0.27}, "vacancy's_formation_energy_with_no_guest_eV": {"r²SCAN": 1.76, "PBEsol": 1.9, "RPBE": 1.63}, "in_r²SCAN": {"with_no_vacancy": {"distance_from_the_site_Å": 0.6, "neighbours": {"Ir": {"count": 7, "shortest_Å": 2.75, "mean_Å": 3.14}, "Ta": {"count": 7, "shortest_Å": 2.73, "mean_Å": 3.15}}, "charge_e": 0.96, "volume_Å³": 18.6, "moment_μB": 0.0}, "at_the_start": {"neighbours": {"Ir": {"count": 12, "shortest_Å": 2.61, "mean_Å": 3.38}, "Ta": {"count": 5, "shortest_Å": 3.02, "mean_Å": 3.34}}, "charge_e": 1.32, "volume_Å³": 19.3, "moment_μB": 0.0, "atoms_near": "Ir 1.60 2.01 -0.44; Ir 1.82 -2.30 0.39; Ta -0.80 -2.72 -1.02; Ir -0.99 2.84 0.32; Ta -1.30 -2.13 1.83; Ir -2.92 -1.23 -0.23; Ir -0.21 2.32 -2.32; Ta -2.58 0.45 2.02; Ta 3.30 0.21 0.35; Ir -2.87 1.39 -1.18; Ir -1.28 -1.13 -3.01; Ir -0.19 1.81 2.98"}}}, {"hop": 2, "cell": 1, "between_sites_of": "Ta", "no_barrier": "From both sites the guest relaxed to within 1 Å of one place, so it makes no hop between them.", "no_binding": "The guest's places with and without the vacancy are 1.4 Å apart, so the difference between two sites might count as binding.", "doubts": ["At the start, the guest lies over 1 Å from its place in the hop of the host's own atom."], "substitution_energy_eV": {"r²SCAN": 3.48, "PBEsol": 3.12, "RPBE": 3.25}, "barrier_of_the_host's_own_atom_eV": {"r²SCAN": 0.8, "PBEsol": 0.68, "RPBE": 0.75}, "vacancy's_formation_energy_with_no_guest_eV": {"r²SCAN": 2.48, "PBEsol": 2.58, "RPBE": 2.29}, "in_r²SCAN": {"with_no_vacancy": {"distance_from_the_site_Å": 0.6, "neighbours": {"Ir": {"count": 5, "shortest_Å": 2.74, "mean_Å": 3.1}, "Ta": {"count": 10, "shortest_Å": 2.71, "mean_Å": 3.23}}, "charge_e": 0.85, "volume_Å³": 18.4, "moment_μB": 0.0}, "at_the_start": {"neighbours": {"Ir": {"count": 8, "shortest_Å": 2.84, "mean_Å": 3.28}, "Ta": {"count": 8, "shortest_Å": 3.05, "mean_Å": 3.4}}, "charge_e": 1.29, "volume_Å³": 19.5, "moment_μB": 0.0, "atoms_near": "Ir 0.01 0.54 2.79; Ir 1.75 -2.31 -0.04; Ir -0.02 1.15 -2.74; Ta 2.65 -0.05 1.51; Ir 2.64 0.95 -1.26; Ta -2.40 1.51 1.30; Ta -2.60 0.32 -1.78; Ir -1.04 -1.44 -2.85; Ta -1.95 -1.43 2.47; Ta -1.24 3.13 -0.97; Ta 2.14 -1.28 -2.47; Ir -0.80 -3.29 1.03"}}}, {"hop": 3, "cell": 2, "between_sites_of": "Ir", "no_barrier": "From both sites the guest relaxed to within 1 Å of one place, so it makes no hop between them.", "no_binding": "The guest's places with and without the vacancy are 1.2 Å apart, so the difference between two sites might count as binding.", "doubts": ["At the start, the guest lies over 1 Å from its place in the hop of the host's own atom."], "substitution_energy_eV": {"r²SCAN": 4.78, "PBEsol": 4.33, "RPBE": 4.45}, "barrier_of_the_host's_own_atom_eV": {"r²SCAN": 1.31, "PBEsol": 1.44, "RPBE": 1.19}, "vacancy's_formation_energy_with_no_guest_eV": {"r²SCAN": 3.1, "PBEsol": 3.02, "RPBE": 2.92}, "in_r²SCAN": {"with_no_vacancy": {"distance_from_the_site_Å": 0.5, "neighbours": {"Ir": {"count": 8, "shortest_Å": 2.78, "mean_Å": 3.15}, "Ta": {"count": 8, "shortest_Å": 2.68, "mean_Å": 3.27}}, "charge_e": 0.91, "volume_Å³": 17.9, "moment_μB": 0.0}, "at_the_start": {"neighbours": {"Ir": {"count": 7, "shortest_Å": 3.09, "mean_Å": 3.45}, "Ta": {"count": 10, "shortest_Å": 2.81, "mean_Å": 3.31}}, "charge_e": 0.91, "volume_Å³": 20.4, "moment_μB": 0.0, "atoms_near": "Ta 1.94 -0.57 1.95; Ta 0.47 2.58 -1.05; Ta -0.01 -2.78 0.78; Ta -2.23 -0.75 -1.79; Ir 0.52 2.56 1.65; Ir -2.57 -1.44 1.45; Ir -1.85 1.74 -2.23; Ir 2.41 1.22 -2.06; Ta 0.20 0.08 -3.46; Ta -3.26 0.90 0.85; Ir -0.58 -1.55 3.15; Ta 2.47 -1.47 -2.10; Ta 2.96 1.89 0.63"}}}, {"hop": 4, "cell": 3, "between_sites_of": "Ir", "no_barrier": "From both sites the guest relaxed to within 1 Å of one place, so it makes no hop between them.", "no_binding": "The guest's places with and without the vacancy are 1.2 Å apart, so the difference between two sites might count as binding.", "doubts": ["At the start, the guest lies over 1 Å from its place in the hop of the host's own atom."], "substitution_energy_eV": {"r²SCAN": 3.2, "PBEsol": 2.82, "RPBE": 2.99}, "barrier_of_the_host's_own_atom_eV": {"r²SCAN": 0.81, "PBEsol": 0.84, "RPBE": 0.77}, "vacancy's_formation_energy_with_no_guest_eV": {"r²SCAN": 2.31, "PBEsol": 2.32, "RPBE": 2.15}, "in_r²SCAN": {"with_no_vacancy": {"distance_from_the_site_Å": 0.4, "neighbours": {"Ir": {"count": 4, "shortest_Å": 2.7, "mean_Å": 2.86}, "Ta": {"count": 11, "shortest_Å": 2.94, "mean_Å": 3.39}}, "charge_e": 0.83, "volume_Å³": 18.6, "moment_μB": 0.0}, "at_the_start": {"neighbours": {"Ir": {"count": 5, "shortest_Å": 2.58, "mean_Å": 3.22}, "Ta": {"count": 10, "shortest_Å": 2.81, "mean_Å": 3.34}}, "charge_e": 0.99, "volume_Å³": 19.7, "moment_μB": 0.0, "atoms_near": "Ir -1.79 -0.16 -1.85; Ta -1.21 -2.14 1.36; Ta 2.90 0.20 0.31; Ta -0.04 2.08 -2.15; Ir -0.79 0.34 2.95; Ta 1.29 1.82 2.17; Ta 1.53 -1.44 2.49; Ir 2.33 0.91 -2.14; Ir 1.66 2.88 -0.21; Ta -0.69 -2.74 -2.03; Ta 1.22 -3.39 0.05"}}}], "run_times": ["r²SCAN relaxations and elastic bands in our DFT code, for a hop into a vacancy, 3 runs (99 atoms): 33 to 50 s each on one H200.", "searches for lower electronic states, and single points in r²SCAN, PBEsol and RPBE, in our DFT code, 6 runs (99 to 100 atoms): 58 to 162 s each on one H200.", "a search for paths on the learned potential PET-MAD-S 1.6, 4 runs (99 atoms): 45 to 181 s each on 4 vCPUs (AMD EPYC).", "r²SCAN relaxations and elastic bands in our DFT code, for a hop into a vacancy, 5 runs (99 atoms): 21 to 38 s each on one H100.", "searches for lower electronic states, and single points in r²SCAN, PBEsol and RPBE, in our DFT code, 9 runs (99 to 100 atoms): 60 to 76 s each on one H100.", "r²SCAN relaxations in our DFT code, of a guest on the host's site, 4 runs (100 atoms): 509 to 789 s each on 8 vCPUs (AMD EPYC 9755).", "r²SCAN relaxation of an element's crystal in our DFT code, 3 runs (1 to 4 atoms): 9 to 712 s each on 8 vCPUs (AMD EPYC, AMD EPYC 9755).", "PBEsol relaxation of an element's crystal in our DFT code, 3 runs (1 to 4 atoms): 7 to 33 s each on 8 vCPUs (AMD EPYC, AMD EPYC 9755).", "RPBE relaxation of an element's crystal in our DFT code, 3 runs (1 to 4 atoms): 7 to 28 s each on 8 vCPUs (AMD EPYC, AMD EPYC 9755)."]}